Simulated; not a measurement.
{"formula": "MnAlTeO6", "space_group": "C2/c", "property": "magnetic ground state among collinear orders", "method": {"name": "r²SCAN+U (U = 1.7 eV on Mn)", "program": "dft", "known_error": "On oxides and halides with a U in our tests, it told rightly whether a magnet has a net moment or is an antiferromagnet in 158 of 184, missed measured ordered moments by 0.3 μB on average, and gave an order to 10 of 11 that really have none. Its competing phases and elements may have used one too. Put on one zero, their energies agreed within 0.13 meV per atom in nine of ten, but about one magnetic run in fifty ended in another state."}, "notes": ["The moments are spins alone, and a site's is that within a sphere whose radius is about 0.4 of its atom's shortest bond.", "The values with spin–orbit coupling rest on a further run, with no atom moved and the spins started along c. All the others leave it out.", "In our tests on oxides, the gap in r²SCAN with a U missed measured ones by 0.5 eV on average, and was about as often too wide as too narrow.", "With a U, an order of the d orbitals can distort a crystal far more than it really does."], "caution": "Some of these results are doubtful; see the notes after them.", "values": {"magnetic_order": "ferromagnetic", "kind_of_order_is_decided_in_this_method": true, "net_moment_μB_per_formula_unit": 4.0, "magnetisation_T": 0.5, "site_moments_μB": {"Mn": 3.46}, "with_spin_orbit": {"sizes_of_spin_moments_μB": {"Mn": 3.46}, "net_spin_moment_μB_per_formula_unit": 4.0}, "without_it_on_the_same_k_points": {"sizes_of_spin_moments_μB": {"Mn": 3.47}, "net_spin_moment_μB_per_formula_unit": 4.0}, "list_of_orders_from_another_structure_or_filling": [{"order": "parallel spins", "energy_meV_per_magnetic_atom": 0}, {"order": "spins opposed in half of the Mn–Mn pairs at 4.38 Å and 2/3 at 4.94 Å", "energy_meV_per_magnetic_atom": 15.8}, {"order": "spins opposed in none of the Mn–Mn pairs at 4.38 Å and 1/3 at 4.94 Å", "energy_meV_per_magnetic_atom": 39}, {"order": "spins opposed in all of the Mn–Mn pairs at 4.38 Å and 2/3 at 4.94 Å", "energy_meV_per_magnetic_atom": 42}]}, "structure": {"cell": {"a": 4.894, "b": 8.628, "c": 8.784, "beta": 91}, "sites": [["Mn", "4a", 0, 0, 0], ["Al", "4e", 0, 0.3187, 0.25], ["Te", "4e", 0, 0.6523, 0.25], ["O", "8f", 0.1567, 0.4852, 0.3679], ["O", "8f", 0.1704, 0.1581, 0.3714], ["O", "8f", 0.1854, 0.1921, 0.8629]], "relaxed_in": "r²SCAN+U (U = 1.7 eV on Mn)", "starting_structure": "a calculated one from the Alexandria database"}, "ground_state": {"method": "r²SCAN+U", "program": "dft", "energy_above_hull_meV_per_atom": 81}, "notes_on_the_results": {"notes": ["By their coarse meshes of k-points, the list's energies can be several meV off.", "The runs in the list of orders had another structure, spin state or filling of the orbitals than the ground state, so their energies don't measure the coupling of its spins.", "The crystal's relaxation began in space group P-31c with 18 atoms in the primitive cell, and didn't keep that symmetry.", "This is the lowest state found from eight collinear starts. The list's distances and energies, per Mn, are from rougher runs with fewer k-points, on the structure to which parallel spins first relaxed. With the two compared states relaxed and with the full k-points, the best other state (spins opposed in none of the pairs at 4.38 Å and 2/3 at 4.94 Å) lies 13.0 meV per Mn higher. The list leaves out further states, from +55 up.", "Parallel spins gain 198 meV per Mn by a distortion that changes the crystal's symmetry, to which an opposed order led, and the comparison allows for that.", "The electrons with a U may settle in several states, and this is the lowest that a search found in this cell. The orbitals with a U have less symmetry than the starting structure, and the atoms were free to follow."]}}